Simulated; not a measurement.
{"film": "amorphous In–Ga–Zn oxide (In:Ga:Zn = 1:4:1)", "defect": "an oxygen vacancy", "method": "Plane-wave PAW DFT in VASP 6.6.1, with the potentials In_d, Ga_d_GW, Zn, O and H, at 450 eV, in a periodic amorphous cell of about 72 metal atoms, made self-consistent at the one k-point (¼, ¼, ¼). Each run begins with a rough one in PBEsol, which in a charged cell gives a BRMIX warning, as it starts from neutral atoms. Every run is a single point at a structure that r²SCAN relaxed in our DFT code, in a cell that a learned potential had quenched. A defect's structure is a minimum from a search about one site. It needn't be the lowest there, nor its charge the stable one. The cell has one defect for about 100 O, and a uniform background cancels any charge. Its O are matched to the perfect film's by the least movement, which also names any vacant site, and a distance from the defect is from the nearest of that site and its H. The O K edge is the absorption of X-rays by one O's 1s electron, in the dipole approximation, as the mean of three polarisations. The cell is made self-consistent, without spin, with a whole 1s electron or half of one taken from that O and from the cell, in the meta-GGA r²SCAN or LAK. With that density held, the empty levels are found at four special k-points. A line's energy is its level, plus the cost in total energy of the whole hole in the same functional, plus one constant for each method, which puts crystalline ZnO's highest peak at 537.6 eV, the median of seven published spectra, which span 1.1 eV. Lines are Gaussians, 1 eV wide at half height, and there are no vibrations or excitations of a second electron. Everything is for 528 to 548 eV. The edge is where the cross-section first reaches 0.25 Mb, the mean energy is weighted by it, and a peak is a maximum that stands out by 3% of the highest. An initial-state shift is the depth of r²SCAN's 1s level with no hole, less the mean in the perfect cell. For that, the levels of the half of the atoms that lie furthest from the defect are aligned with the perfect cell's. The O is the hydroxyl's, or at a vacancy the one within 4 Å whose level the vacancy changes most, up or down. It's compared with the O at the same site of the perfect film. A film's spectrum would be the mean over all its O. The initial-state shifts aren't corrected for the charged defect's periodic images or background. In, Ga and Zn count as bonded to O within 2.65, 2.35 and 2.5 Å, and to H within 2.45, 2.2 and 2.25, and H to O within 1.3.", "film's_making": "The film is modelled by 8 cubic, periodic and stoichiometric cells of 174 atoms, with no surface and no hydrogen of their own. A learned potential cooled each from a melt, at 10 K/ps from 1,900 to 700 K, at no pressure. r²SCAN relaxed the cells to zero pressure, though a cube keeps a shear stress of about 1 GPa, and aged them: it put a vacancy (neutral, and +2) or a proton at each O, or a hydride beside each metal atom, relaxed, undid that and relaxed again, and kept any form that was over 0.04 eV lower with no O–O or metal–metal bond. A wider search can still find lower ones. A sputtered or ALD film isn't made so, and its structure may differ.", "known_errors": "At three sites in r²SCAN with a whole hole, a 3×3×3 mesh in place of the four k-points changed the cross-section by 1% on average, and moved the edge and peaks by at most 0.1 eV, though a faint peak can come or go. No larger cell was tried, and no second code has repeated a spectrum.", "lab_check": "Six measured peaks of crystalline β-Ga₂O₃, In₂O₃ and Mg(OH)₂ were compared with our nearest ones. On the scale that we had fixed beforehand, from the highest peaks of ZnO and MgO, r²SCAN's with a whole hole were 1.0 eV off on average, or 30% of the peaks' spacing, which misses our bar of 15%. That matched different peaks of MgO, so after seeing the spectra we set the scale here on ZnO alone. On it the miss is 0.5 eV (15%) with a whole hole in either functional, which is no fresh test. Half a hole does as well on the oxides, but gives no separate first peak in the hydroxide. The heights weren't checked, and we found no measured spectrum of a film like these or of a defect.", "series": "O K edges: oxygen vacancies in amorphous In–Ga–Zn oxide (In:Ga:Zn = 1:4:1)", "cell": {"name": "cell 7, site 128", "atoms_with_no_defect": "In12 Ga48 Zn12 O102", "side_Å": 12.89, "film's_density_g/cm³": 5.53}, "charge": "+2", "metals_about_the_vacant_site_in_the_perfect_film": "Ga2Zn", "atoms_within_4_Å_of_the_defect_or_described_below,_by_their_numbers_in_this_cell,_xyz_in_Å": "the vacant site: 0.00 0.00 0.00; Ga 34: -1.58 -1.43 -0.21; O 84: -1.63 -0.28 -1.65; Ga 21: -1.30 1.48 -1.30; O 96: 0.87 2.08 0.87; O 105: -0.05 -2.54 -0.15; O 139: -1.79 1.75 0.53; Ga 15: 1.75 -2.13 -0.18; O 121: -2.29 -0.78 1.38; O 73: 2.28 -1.04 1.31; O 114: 0.17 2.23 -1.98; Ga 18: 1.48 2.50 -0.84; O 116: 2.27 -1.17 -1.66; Zn 64: 2.21 1.26 1.91; Ga 42: -0.66 3.03 1.38; Ga 40: -3.18 0.87 1.40; O 95: 3.19 1.95 -0.80; O 100: -2.63 -2.75 -0.87; O 99: 0.31 -2.07 3.38; Ga 48: 2.00 -1.44 3.14", "O": "atom 84", "is": "the most changed O within 4 Å", "neighbours_(and_how_many_O_each_metal_has)": "Ga at 1.83 Å (4 O), Ga at 1.85 Å (4 O), In at 2.24 Å (5 O)", "from_the_defect_Å": 2.34, "in_the_perfect_film": "Ga at 1.85 Å (5 O), Ga at 1.93 Å (5 O), In at 2.11 Å (5 O)", "moved_from_there_Å": 0.24, "initial-state_shift_in_r²SCAN_eV": 0.49, "of_which_the_change_from_the_perfect_film_eV": 0.91, "absorption_in_the_perfect_film": {"cross-section_in_Mb_at_every_0.5_eV_from_528_eV": {"r²SCAN, whole hole": "0.00 0.00 0.00 0.00 0.00 0.00 0.03 0.10 0.23 0.37 0.48 0.65 0.84 1.04 1.12 0.96 0.83 0.92 0.95 0.81 0.66 0.56 0.54 0.56 0.56 0.53 0.49 0.46 0.43 0.39 0.38 0.41 0.42 0.39 0.38 0.37 0.33 0.31 0.31 0.31 0.34", "r²SCAN, half a hole": "0.00 0.00 0.00 0.00 0.00 0.02 0.05 0.13 0.25 0.35 0.42 0.49 0.62 0.81 1.06 1.07 1.03 1.11 1.10 1.05 0.89 0.76 0.73 0.73 0.72 0.68 0.65 0.60 0.52 0.47 0.48 0.50 0.48 0.47 0.46 0.43 0.39 0.36 0.34 0.35 0.39", "LAK, whole hole": "0.00 0.00 0.00 0.00 0.00 0.01 0.04 0.13 0.26 0.38 0.49 0.65 0.84 1.05 1.12 0.94 0.83 0.92 0.89 0.72 0.59 0.52 0.51 0.53 0.54 0.52 0.48 0.45 0.43 0.40 0.39 0.40 0.39 0.36 0.36 0.35 0.31 0.30 0.30 0.31 0.34"}, "peaks_in_eV_(and_Mb)": {"r²SCAN, whole hole": "534.9 (1.13), 536.8 (0.97), 543.8 (0.42)", "r²SCAN, half a hole": "535.2 (1.10), 536.7 (1.11), 543.5 (0.50)", "LAK, whole hole": "534.9 (1.13), 536.7 (0.93)"}, "edge_eV": {"r²SCAN, whole hole": 532.06, "r²SCAN, half a hole": 531.99, "LAK, whole hole": 531.96}, "mean_energy_eV": {"r²SCAN, whole hole": 538.61, "r²SCAN, half a hole": 538.96, "LAK, whole hole": 538.55}}, "absorption_with_the_defect": {"cross-section_in_Mb_at_every_0.5_eV_from_528_eV": {"r²SCAN, whole hole": "0.00 0.00 0.00 0.00 0.00 0.00 0.00 0.03 0.09 0.32 0.78 1.05 1.01 0.96 0.89 0.80 0.77 0.78 0.77 0.88 0.93 0.83 0.71 0.61 0.57 0.55 0.51 0.42 0.37 0.37 0.34 0.31 0.31 0.30 0.29 0.28 0.27 0.25 0.26 0.28 0.32", "r²SCAN, half a hole": "0.00 0.00 0.00 0.00 0.00 0.00 0.01 0.03 0.10 0.26 0.56 0.84 0.95 0.94 0.91 0.87 0.89 0.87 0.90 1.04 1.11 1.04 0.91 0.83 0.83 0.81 0.70 0.59 0.55 0.49 0.43 0.39 0.37 0.37 0.35 0.33 0.30 0.28 0.31 0.33 0.34", "LAK, whole hole": "0.00 0.00 0.00 0.00 0.00 0.00 0.01 0.04 0.13 0.41 0.87 1.01 0.94 0.90 0.86 0.80 0.76 0.76 0.82 0.92 0.86 0.74 0.64 0.55 0.51 0.51 0.48 0.40 0.38 0.38 0.36 0.33 0.31 0.29 0.27 0.26 0.25 0.25 0.25 0.27 0.31"}, "peaks_in_eV_(and_Mb)": {"r²SCAN, whole hole": "533.6 (1.05), 537.8 (0.93)", "r²SCAN, half a hole": "534.1 (0.95), 537.9 (1.11)", "LAK, whole hole": "533.4 (1.01), 537.6 (0.92)"}, "edge_eV": {"r²SCAN, whole hole": 532.4, "r²SCAN, half a hole": 532.48, "LAK, whole hole": 532.28}, "mean_energy_eV": {"r²SCAN, whole hole": 538.33, "r²SCAN, half a hole": 538.77, "LAK, whole hole": 538.25}}, "change_from_the_perfect_film_eV": {"edge": {"r²SCAN, whole hole": 0.34, "r²SCAN, half a hole": 0.49, "LAK, whole hole": 0.32}, "mean energy": {"r²SCAN, whole hole": -0.29, "r²SCAN, half a hole": -0.19, "LAK, whole hole": -0.3}}, "run_times": ["r²SCAN ground state, with core levels and field gradients, in VASP, 2 runs (173 to 174 atoms): 768 to 881 s each on 16 vCPUs (AMD EPYC, Intel Xeon).", "r²SCAN single point with a core hole, and its absorption at that density, in VASP, 2 runs (173 to 174 atoms): 1,701 to 2,295 s each on 16 vCPUs (AMD EPYC, Intel Xeon).", "r²SCAN single point with half a core hole, and its absorption at that density, in VASP, 2 runs (173 to 174 atoms): 2,319 to 2,526 s each on 16 vCPUs (AMD EPYC).", "LAK single point with a core hole, and its absorption at that density, in VASP, 2 runs (173 to 174 atoms): 1,700 to 2,408 s each on 16 vCPUs (AMD EPYC, Intel Xeon).", "LAK ground state, with core levels and field gradients, in VASP, 2 runs (173 to 174 atoms): 673 to 967 s each on 16 vCPUs (AMD EPYC)."]}